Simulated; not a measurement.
{"material": "amorphous Sr₃₇Al₃₅Si₂₈ oxide", "family": "silicate glasses and oxynitrides", "design": {"base": "Al", "second": "Si", "second_percent": 28, "third": "Sr", "third_percent": 37, "fourth": null, "fourth_percent": 0, "nitrogen": 0}, "nominal_atomic_percent": {"Al": 14.26, "O": 59.27, "Si": 11.41, "Sr": 15.07}, "method": "The learned potential PET-MAD-S 1.6 cooled 6 melts of about 98 atoms (starting temperature 3800 to 4100 K) at 84 to 91 K/ps, with its pressure corrected to DFT's, to 45% of their starting temperature, and then to 300 K in a few ps. r²SCAN+rVV10 then relaxed each glass's atoms and volume at 0 K. Springs kept the hot anions from pairing. So fast a quench leaves more disorder than a real glass has, and the composition may really crystallise or unmix. VASP then calculated the cells in r²SCAN+rVV10 at one k-point, without spin. A cell counts as relaxed if no force is over 0.15 eV/Å. A learned potential proposes how the ions follow a strain or a field, and directions in which it slides are pinned. That can leave one cell's modulus a fifth too high. The moduli are Voigt's averages, an upper bound. Neighbours are counted within 1.32 times the cation's usual distance to its three nearest anions, and their means are over the cations. The mean bond length averages each kind of bond's median. The formation energy is from the elements' crystals and molecules, whose runs had their own cutoff and k-meshes, with no correction. The electrons' responses are plain r²SCAN's. The spectrum is of independent electrons on a finer mesh, with the empty bands raised by HSE06's shift. Tauc's line is fitted where α is 30,000 to 200,000 per cm, and no gap is given where it ends well below the cells' lowest transitions. The index is at 633 nm, from ε∞ in a finite field, with that spectrum's dispersion.", "check_against_measurements": {"summary": "Against measurements on dense films and bulk glasses of oxides and oxynitrides, this method's mean error, and its root-mean-square error in a change, were: density 1% low and 5% (45 cases); Young's modulus 18% low and 21% (29 cases); index 1% high and 3% (34 cases); dielectric constant κ 3% low and 37% (76 cases); Tauc gap 13% low and 23% (31 cases, and 1 with no value). Over amorphous materials of all sorts, they were 1% high and 2% for 50 bond lengths, and 1% high and 13% for 53 coordination numbers. No formation energy or thermal conductivity was compared.", "properties": {"density": {"bar": "met", "least_change_taken_as_resolved": "12%"}, "Young's modulus": {"bar": "missed, with an error in a change of 21% (23% among films), against a bar of 11% and 64% for predicting no change", "least_change_taken_as_resolved": "26%"}, "refractive index": {"bar": "missed, with an error in a change of 4.1% among films, against a bar of 3.5% and 19% for predicting no change", "least_change_taken_as_resolved": "7%"}, "dielectric constant κ": {"bar": "missed, with an error in a change of 37% (45% among films), against a bar of 15% and 90% for predicting no change", "least_change_taken_as_resolved": "57%"}, "Tauc gap": {"bar": "missed, with an error in a change of 23%, against a bar of 9% and 39% for predicting no change", "least_change_taken_as_resolved": "26%"}, "mean bond length": {"bar": "missed, with an error in a change of 2.7% among films, against a bar of 2% and 22% for predicting no change", "least_change_taken_as_resolved": "4%"}, "mean coordination number": {"bar": "missed, with an error in a change of 13% (15% among films), against a bar of 10% and 69% for predicting no change", "least_change_taken_as_resolved": "17%"}}}, "density_g_per_cm3": {"mean": 3.425, "standard_error": 0.042, "cells": 6}, "youngs_modulus_gpa": {"mean": 69.69, "standard_error": 4.209, "cells": 6}, "refractive_index": {"mean": 1.634, "standard_error": 0.009, "cells": 4}, "static_dielectric_constant": {"mean": 8.922, "standard_error": 0.507, "cells": 4}, "tauc_gap_ev": {"mean": 5.748, "standard_error": 0.078, "cells": 4}, "mean_coordination": {"mean": 5.038, "standard_error": 0.044, "cells": 6}, "mean_bond_length_angstrom": {"mean": 2.144, "standard_error": 0.013, "cells": 6}, "formation_energy_ev_per_atom": {"mean": -3.23, "standard_error": 0.009, "cells": 6}, "reuss_lower_bound_on_youngs_modulus_gpa": 61.817, "neighbours": {"Al": {"O": {"number": 4.071, "median_distance_angstrom": 1.761}}, "O": {"Al": {"number": 0.98, "median_distance_angstrom": 1.761}, "Si": {"number": 0.768, "median_distance_angstrom": 1.63}, "Sr": {"number": 1.716, "median_distance_angstrom": 2.593}}, "Si": {"O": {"number": 4.0, "median_distance_angstrom": 1.63}}, "Sr": {"O": {"number": 6.73, "median_distance_angstrom": 2.593}}}, "spectrum": {"note": "Near and below the gap it includes the defect states that so fast a quench leaves.", "photon_energy_ev": [4.7, 5.2, 5.7, 6.2, 6.7, 7.2, 7.7, 8.2, 8.7], "epsilon_2": [0.003, 0.011, 0.036, 0.097, 0.226, 0.454, 0.723, 1.083, 1.49]}, "notes_on_the_results": {"remarks": ["HSE06's highest filled and lowest empty levels at Γ, which may be a defect's, lie 4.24, 4.96, 4.83, 5.14 eV apart in the cells. It puts the six levels on each side of the gap 1.09 eV further apart, on average, than r²SCAN does.", "Tauc's line is fitted to the cells' mean r²SCAN spectrum of independent electrons, raised by that much, where α is 30,000 to 200,000 cm⁻¹. α first reaches 10,000 cm⁻¹ at 5.95 eV and 100,000 cm⁻¹ at 7.40 eV.", "The cells' own indices are 1.616, 1.623, 1.647, 1.651, and those cells' mean density is 3.425 g/cm³."]}, "run_times": ["melt and quench on the learned potential PET-MAD-S 1.6 (with VASP's single points, to correct its pressure), 6 runs (96 to 101 atoms): 5,260 to 6,472 s each on 4 vCPUs (AMD EPYC).", "r²SCAN+rVV10 relaxation in VASP, 6 runs (96 to 101 atoms): 489 to 2,014 s each on 16 vCPUs (AMD EPYC, Intel Xeon).", "r²SCAN response to a field in VASP, 4 runs (98 to 101 atoms): 697 to 1,885 s each on 16 vCPUs (AMD EPYC, Intel Xeon).", "r²SCAN response to a field in VASP (again, by damped steps, as the Born charges had missed their sum rule), 2 runs (98 to 101 atoms): 2,375 to 2,899 s each on 16 vCPUs (AMD EPYC).", "r²SCAN+rVV10 force constants in VASP, 4 runs (98 to 101 atoms): 644 to 1,050 s each on 16 vCPUs (AMD EPYC).", "r²SCAN+rVV10 elastic constants in VASP, 6 runs (96 to 101 atoms): 613 to 1,692 s each on 16 vCPUs (AMD EPYC, Intel Xeon).", "HSE06 levels in VASP, 4 runs (98 to 101 atoms): 191 to 369 s each on 16 vCPUs (AMD EPYC).", "r²SCAN optical spectrum in VASP, 4 runs (98 to 101 atoms): 728 to 1,068 s each on 16 vCPUs (AMD EPYC, Intel Xeon)."]}